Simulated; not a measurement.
{"property": "migration barrier, by several methods", "host": "LiTaO3", "host_structure": "rhombohedral", "defect": "interstitial Cu", "charge": 1, "unpaired_electrons": 0, "definition": "The highest point of the lowest path that was found on which the guest can travel without end in at least one direction, counted from the defect's lowest form (a form is a relaxed local minimum), at a fixed charge and spin. As for diffusion in equilibrium, the path needn't pass through that form, though a guest that starts there has to get out of it first. The guest may take a host atom's site while that atom stays beside it (within 3.3 Å for the lowest form, unless the path has a lower one, and about 4.7 Å on the way, or 0.3 Å more in the larger cell). It leaves out the energy to form the defect, and any trapping at others. That path is r²SCAN's, for travel within the (0 0 1) plane. A rough first look in r²SCAN tried the charges +2, +1 and 0, and set aside 0, for which it had no lowest form that held its carriers. This one was taken as the lowest of the rest over part of the gap. It needn't be the stable one at a given Fermi level.", "in_every_method": "The structures are r²SCAN's, in fixed supercells on the host's r²SCAN lattice, and the other methods' values are at those. A method shares the doubts of those that it builds on. There is no zero-point, thermal or spin–orbit term, and the two functionals have no added dispersion term. The values are for supercells with no spin polarisation, and a state with opposite moments on two parts of the defect can be lower. A charged cell has a uniform background, and no correction, which would nearly cancel in a barrier.", "check_against_measurements": "The only measured barriers of interstitials in oxides were of H, Li and He in TiO₂, SnO₂ and In₂O₃. The methods agreed far better with each other than with those. The search can miss a lower form or path, which no later method would mend, and a measured barrier can include trapping or be along a harder direction.", "methods": [{"method": "r²SCAN", "program": "dft", "how": "Plane-wave PAW DFT, on the host's r²SCAN lattice, with the supercell fixed and all atoms free. Forms were relaxed from many starts and joined by climbing-image elastic bands, in r²SCAN at 420 eV, in 80 sites with one mean-value k-point. The search then went on from its low forms and hops in 250 sites with the Γ point. In all it took 97 relaxations and 50 bands in r²SCAN. r²SCAN's barrier is from single points on the deciding structures, at 520 eV with one mean-value k-point. Those runs were made earlier, and aren't among the times below.", "known_error": "It missed 5 measured barriers in oxides by 0.42 eV on average (at worst 1.16 too low).", "barrier_eV": 0.69}, {"method": "HSE06", "program": "dft", "how": "r²SCAN's value, plus the change from r²SCAN to HSE06 in self-consistent single points, in 80 sites at 520 eV with one mean-value k-point.", "known_error": "It missed 5 measured barriers in oxides by 0.44 eV on average (at worst 1.17 too low).", "barrier_eV": 0.76}, {"method": "RPA+ on r²SCAN's orbitals", "program": "dft", "how": "r²SCAN's value, plus the change from r²SCAN to exact exchange with random-phase correlation and a local short-range correction, evaluated once on r²SCAN's orbitals. That is for the whole cell of 80 sites at 500 eV, without the cores' correlation, at the one k-point (½, ½, 0).", "known_error": "It missed 5 measured barriers in oxides by 0.47 eV on average (at worst 1.16 too low). Another k-point moved its change by up to 0.24 eV in a test with a small gap, and by 0.03 or less in four others.", "barrier_eV": 0.83, "each_run_with_its_scf": ["14.1 minutes on 32 vCPUs, with 19 GiB", "15.7 minutes on 32 vCPUs, with 19 GiB"]}, {"method": "RPA+ on HSE06's orbitals", "program": "dft", "how": "HSE06's value, plus the change from HSE06 to exact exchange with random-phase correlation and a local short-range correction, evaluated once on HSE06's orbitals. That is for the whole cell of 80 sites at 500 eV, without the cores' correlation, at the one k-point (½, ½, 0).", "known_error": "It missed 5 measured barriers in oxides by 0.47 eV on average (at worst 1.16 too low). Other k-points moved its change by up to 0.05 eV in five hops in Si and Ge.", "barrier_eV": 0.87, "each_run_with_its_scf": ["17.5 minutes on 32 vCPUs, with 28 GiB", "15.7 minutes on 32 vCPUs, with 28 GiB"]}, {"method": "CCSD(T) embedded in RPA+", "program": "dft", "how": "The value in RPA+ on HSE06's orbitals, plus the change when coupled cluster with singles, doubles and perturbative triples replaces it for a region around the defect, in the same cell and at the same k-point. It keeps about 8 to 11 virtual natural orbitals for each occupied one, with an MP2 correction for more. The rest of the crystal stays in RPA+.", "known_error": "It missed 5 measured barriers in oxides by 0.46 eV on average (at worst 1.13 too low). A larger region or more virtual orbitals moved it by up to 0.03 eV in five simple closed-shell hops.", "why_null": "It wasn't run, since a region of whole shells, with all the nearest neighbours of the atoms that change, would have over about 48 occupied orbitals, the limit that was set for these machines' memory.", "barrier_eV": null}], "structures": {"about": "r²SCAN's places in the smaller cell, in Å, of the atoms near the change, at the minimum and then at the saddle, where like atoms are paired by nearness. The saddle needn't lie beside the minimum, so the arrows needn't show a single hop, and an atom's periodic image may be nearer to the guest than the place that is shown.", "unit_cell_ang": [[5.137, 0.0, 0.0], [-2.568, 4.449, 0.0], [0.0, 0.0, 13.802]], "supercell_ang": [[-5.137, 8.897, 0.0], [5.137, 8.897, 0.0], [-5.137, -2.966, -9.201]], "atoms": ["Cu 0.00 0.00 0.00 → -1.13 -0.61 1.16", "Li -2.60 -1.50 1.70 → -2.67 -1.55 2.94", "Li 2.55 1.47 -1.29 → 0.11 0.05 -0.86", "O -1.97 -0.10 0.07 → -2.03 0.15 -0.20", "O -0.66 -1.55 2.37 → -0.58 -1.66 2.54", "O -3.58 -3.15 2.36 → -3.58 -3.16 2.38", "O 1.00 1.71 0.06 → 0.90 1.66 0.05", "O 1.02 -1.71 0.07 → 0.98 -1.68 0.08", "O 1.66 -0.10 -2.29 → 1.55 -0.20 -2.24", "O -3.49 0.19 2.38 → -3.50 0.21 2.37", "O 1.68 3.06 -2.23 → 1.65 3.17 -2.22", "Li 2.55 1.44 -3.36 → 2.52 1.46 -2.88", "O 4.39 1.43 -2.24 → 4.46 1.41 -2.24", "O 3.15 -0.01 0.04 → 3.18 -0.07 0.06", "O 3.55 2.71 0.06 → 3.54 2.78 0.05", "O -0.65 1.45 -2.31 → -0.61 1.44 -2.26", "O -0.94 -1.32 -2.29 → -0.94 -1.27 -2.27", "O -4.22 -1.32 4.67 → -4.15 -1.30 4.59", "O -4.13 -1.67 0.05 → -4.15 -1.67 0.00", "O -1.00 1.29 2.37 → -1.01 1.31 2.39", "O -1.67 -2.79 0.04 → -1.60 -2.81 -0.01", "O -1.93 -3.02 4.66 → -1.97 -3.00 4.62", "O -1.58 -0.18 4.68 → -1.60 -0.23 4.64", "Ta 2.59 1.46 1.24 → 2.55 1.46 1.02", "Ta -0.05 -0.03 3.36 → 0.06 0.04 3.44", "Ta -2.60 1.45 1.02 → -2.64 1.58 1.05", "Ta -0.06 -3.01 1.03 → 0.01 -3.07 1.02", "Ta 0.00 -0.02 -3.57 → 0.01 -0.01 -3.61", "Ta -2.58 -1.51 5.65 → -2.58 -1.51 5.70", "Ta -0.03 2.93 -1.28 → 0.01 2.95 -1.26", "O 1.65 0.16 2.42 → 1.63 0.18 2.38", "Ta 2.55 -1.48 -1.28 → 2.56 -1.51 -1.26", "Ta -5.11 -0.05 3.36 → -5.16 -0.01 3.31", "Ta 5.12 2.95 -1.27 → 5.11 2.94 -1.28", "Ta -2.58 -4.43 3.36 → -2.58 -4.50 3.33", "Ta -2.57 -1.52 -1.32 → -2.58 -1.52 -1.30", "Ta -5.13 -2.98 0.99 → -5.10 -2.95 1.01", "Li 2.55 4.40 -0.56 → 2.55 4.43 -0.57", "Li -5.16 -3.01 4.00 → -5.13 -2.99 4.00", "Li 5.13 -0.05 -0.56 → 5.13 -0.03 -0.56", "O -1.55 2.76 0.06 → -1.58 2.83 0.09", "O -5.77 -1.53 2.35 → -5.78 -1.54 2.35", "Li -2.59 1.47 4.04 → -2.58 1.45 4.04", "Li 0.01 -3.01 4.04 → -0.01 -2.96 4.06", "O -0.94 -4.26 2.36 → -0.95 -4.30 2.33"]}, "run_times": ["r²SCAN single point, in the DFT code, 2 runs (81 atoms): 11 to 12 s each on 16 vCPUs (AMD EPYC).", "HSE06 single point, in the DFT code, 2 runs (81 atoms): 43 to 46 s each on 16 vCPUs (AMD EPYC).", "RPA+ single point on r²SCAN's orbitals, in the DFT code, 2 runs (81 atoms): 849 to 942 s each on 32 vCPUs (AMD EPYC).", "RPA+ single point on HSE06's orbitals, in the DFT code, 2 runs (81 atoms): 942 to 1,052 s each on 32 vCPUs (AMD EPYC)."]}